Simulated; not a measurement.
{"formula": "CaH2P4O12", "space_group": "P2_1/c", "property": "band gap under pressure", "method": {"name": "r²SCAN, from cells of slightly less and more volume with the shape and atoms relaxed, at 0 K", "program": "dft", "known_error": "In our tests of r²SCAN on nine mostly stiff crystals without moments, the gap's dE/d ln V was on average 1.0 eV from the measured one and its dE/dP 7 meV per GPa, though a soft crystal's error per GPa can be many times that."}, "notes": ["The remaining notes are on the crystal's structure and ground state.", "The gap in r²SCAN is typically 20 to 30% too narrow, by our tests."], "values": {"gap_slope_with_pressure_meV_per_GPa": 87.4, "gap_slope_with_log_volume_eV": -2.88, "least_direct_gap_slope_with_log_volume_eV": -3.03, "hydrostatic_bulk_modulus_GPa": 33.0}, "structure": {"cell": {"a": 5.71, "b": 9.687, "c": 8.859, "beta": 92.49}, "sites": [["Ca", "2a", 0, 0, 0], ["H", "4e", 0.1937, 0.0434, 0.331], ["P", "4e", 0.288, 0.7126, 0.8022], ["P", "4e", 0.3862, 0.2222, 0.4382], ["O", "4e", 0.1385, 0.6931, 0.3858], ["O", "4e", 0.1776, 0.1286, 0.396], ["O", "4e", 0.1883, 0.5859, 0.7274], ["O", "4e", 0.3276, 0.1314, 0.9565], ["O", "4e", 0.4217, 0.6949, 0.1824], ["O", "4e", 0.4998, 0.6549, 0.9121]], "relaxed_in": "r²SCAN", "starting_structure": "a measured one from the Crystallography Open Database"}, "ground_state": {"method": "r²SCAN", "program": "dft", "energy_above_hull_meV_per_atom": 0, "band_gap_eV": 6.6, "magnetic_order": "none"}, "notes_on_the_results": {"notes": ["With 2% less and more volume (steps of 0.02 in ln V), and the shape and atoms relaxed, the pressure changes by +0.68 and −0.64 GPa, which is a bulk modulus of 33.0 GPa. Each 1% of volume changes a by 0.70%, b by 0.18% and c by 0.12%, and the angles too.", "The r²SCAN gap changes by +56 meV when squeezed and by −59 meV when stretched, so dE/d ln V is −2.88 eV and dE/dP is 87.4 meV per GPa.", "The least direct gap changes by +61 meV when squeezed and by −60 meV when stretched, so its dE/d ln V is −3.03 eV and its dE/dP is 91.7 meV per GPa."]}, "run_times": {"this_property": ["r²SCAN relaxation in a fixed cell, 7 runs (38 atoms, 84 k-points): from 27 s (2 steps) to 56 s (8 steps) on 16 vCPUs (AMD EPYC), summing to 5.0 min.", "r²SCAN single point with band energies, 3 runs (38 atoms, 24 k-points, bands at 72 k-points): 20 to 29 s each on 16 vCPUs (AMD EPYC), summing to 74 s.", "Together these used 1.7 vCPU-hours."]}}